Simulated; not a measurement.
{"step": "Ta(CH3)3(NH3)Cl2* → Ta(CH3)3(NH2)Cl2* + H*", "face": "ε-TaN(10-11)", "about": "Part of a network of reactions for the thermal atomic layer deposition of TaN on itself. The slab was cut from the crystal at rev-vdW-DF2's lattice (a = 5.210, c = 2.913 Å), and is 9.2 Å thick, with its lowest 58% of atoms held and N outermost. In rev-vdW-DF2 it had the lowest surface energy of 12 endings with the film's own formula, of 4 low-index faces that aren't polar, each in its smallest cell. In rev-vdW-DF2's tests of this slab with Cl, CO and an adatom, a finer k-mesh than the energies' moved an energy of adsorption by up to 0.02 eV (0.7%), a wider cell (where the site was the same) by 0.006 eV (0.3%), and more held layers by 0.03 eV (1.1%), where the percentages are of those energies' mean size. Vibrations are taken on a rigid slab, so by the reduced mass the stretch of a bond to one of its N, other than H's, can be a quarter or more too low. The film is taken to be this form of the crystal, though it may grow in another, or be amorphous.", "method": "Plane-wave PAW DFT in our DFT code. rev-vdW-DF2 made the structures and vibrations, from starts that learned potentials proposed, and r²SCAN+rVV10, optB88-vdW and RPBE are single points on those structures. optB88-vdW is close kin to rev-vdW-DF2, so their agreement shows little, and RPBE has no dispersion, so it binds large fragments too weakly. A star marks what is adsorbed. Each fragment is alone in its cell on a clean face, where a film that grows is crowded and rough. Energies are electronic, with no zero-point energy unless they say so. The slab is Ta48N48, with its lowest 56 atoms held, in a cell of 1.12 nm² by 27.5 Å, with a dipole correction. Its k-mesh is 2×2 shifted for structures and 3×3 shifted for energies, which are extrapolated from a Gaussian smearing of 0.2 eV. Each energy had a search for lower electronic states. rev-vdW-DF2's also tested for a magnet, and the other methods have spin only where it found one. Wavenumbers are with the slab held still, so by the reduced mass the stretch of a bond to one of its atoms is too low, by up to about half where that atom is much the lighter. Reactants and products are each at their lowest found, and apart, from runs that aren't among those timed here. Atoms count as bonded within 1.22 times the sum of their covalent radii plus 0.1 Å, and hollows of different stacking aren't told apart.", "search": "The learned potential PET-MAD began 18 scans and 40 guesses with the bonds half made, and refined the lowest, which it also tried at 24 other places. Another learned potential climbed from 32 copies of the lowest tops. A second search began from a low pose of Ta(CH3)3(NH3)Cl2* that DFT had relaxed, and DFT also tried pulling that apart. DFT tried 4 of the lowest paths, and a lower one may exist. Moves between sites and conformers are taken to be faster than the step. One calculator jumped between all these structures, which is the likely cause of any warning on its trajectory's energy.", "known_errors": ["Against 15 barriers of small molecules on Ru, Rh, Ir and NiAl, derived from measurements (three are those of functionals that match molecular beams, one of them RPBE), the mean absolute error was 0.41 eV (46% of the mean size) in rev-vdW-DF2, 0.50 (55%) in r²SCAN+rVV10, 0.35 (39%) in optB88-vdW and 0.16 (18%) in RPBE. On average rev-vdW-DF2 put the 7 from the gas 0.56 eV (77%) too low, the 5 splittings on the surface 0.29 eV (31%) too low and the 3 recombinations 0.28 eV (22%) too high. In rev-vdW-DF2, 29 differences between them of over 0.2 eV (0.87 on average) were 58% off, and 86% had the right sign. So rev-vdW-DF2 missed our pass mark (0.2 eV and 25%, with differences under 50% off and 85% right in sign). RPBE met it. Trends between faces are barely tested. No measured case had a halogen, a precursor or a large ligand, or was on Mo or a silicide.", "In all 26 whole reactions that were checked against tabulated enthalpies (of metal halides, carbonyls and RuO₄), all four methods put the way from the gaseous precursor to the film too far uphill, by a mean 1.6 to 1.9 eV a molecule (47% to 57% of the mean size). Their spread doesn't show this error, and how it's shared among the steps is unknown.", "A random 162 steps were searched again on PET-MAD alone, about three times as hard and from another seed. In rev-vdW-DF2 its top was over 0.1 eV lower (about 14% of a typical barrier) in 24, and that much higher in 11. Only 10 of the lower ones were converged saddles that lead to the products, and those were at most 0.5 eV lower.", "As a test of the program alone, VASP made r²SCAN+rVV10 single points on the same structures for 1099 steps of smaller fragments without spin. Its barriers differed from our DFT code's by a mean 0.004 eV (0.6% of their mean size), and by at most 0.03."], "outcome": "On the lowest proposed path DFT couldn't converge this step's saddle, so the barrier is only an estimate, which may be too high or too low. The top is no stationary point: DFT relaxed it with its reacting coordinates held where PET-MAD's path was highest, and with springs on any other bond within the adsorbate that was about to part. ", "reaction_energy_eV": {"rev-vdW-DF2": -0.49, "r²SCAN+rVV10": -0.57, "optB88-vdW": -0.55, "RPBE": -0.45, "range": "0.12 eV, 23% of their mean size (0.08 eV without RPBE)", "signs": "agree"}, "in_rev-vdW-DF2": {"apart": {"Ta(CH3)3(NH3)Cl2*": "Ta to 1 N and 4 Ta; C to 1 Ta; Cl to 1 Ta (×2)", "Ta(CH3)3(NH2)Cl2*": "Ta to 1 N and 3 Ta; C to 1 Ta; Cl to 1 Ta; N to 1 Ta", "H*": "H to 2 Ta"}, "at_the_top": {"bonds_to_the_slab_Å": {"Ta1–N(s)": [2.03], "Ta1–Ta(s)": [3.11, 3.52], "C6–Ta(s)": [2.67], "H9–Ta(s)": [2.17], "C10–Ta(s)": [2.42], "Cl14–Ta(s)": [2.46], "H18–Ta(s)": [2.16, 2.17]}, "own_bonds_Å": {"Ta1–C2": 2.23, "Ta1–C6": 2.3, "Ta1–C10": 2.49, "Ta1–H13": 2.11, "Ta1–Cl14": 2.95, "Ta1–Cl15": 2.38, "Ta1–N16": 2.15}, "bader_charge_e": -0.93, "bader_charges_e": {"Ta1": 2.33, "C2": -0.41, "C6": -0.47, "C10": -0.48, "Cl14": -0.62, "Cl15": -0.6, "N16": -1.11}, "work_function_eV": {"clean": 4.28, "with_it": 4.89}, "d_band_centre_of_the_bonded_atoms_when_clean_eV": 0.9, "largest_move_of_a_slab_atom_Å": 0.18, "wavenumbers_cm-1": "1194i 39 43 63 75 96 103 133 150 179 202 232 251 258 273 280 299 321 342 370 385 434 465 471 505 517 527 647 664 668 715 722 746 780 1032 1072 1160 1227 1272 1344 1346 1372 1385 1438 1478 1506 2572 2651 2669 2743 2916 2954 2975 3005 3010 3362 3450", "structure_Å": "Ta1 0.00 0.00 1.99; C2 -0.94 1.98 2.39; H3 -1.38 2.43 1.47; H4 -1.75 1.88 3.13; H5 -0.21 2.70 2.80; C6 1.88 1.31 1.87; H7 1.60 2.28 1.40; H8 2.20 1.57 2.89; H9 2.82 0.85 1.44; C10 1.95 -1.40 1.34; H11 1.94 -2.53 1.39; H12 2.99 -1.06 1.32; H13 1.68 -1.20 2.43; Cl14 -2.93 -0.37 1.86; Cl15 0.09 -0.15 4.37; N16 -0.63 -2.06 1.93; H17 -1.44 -2.27 2.52; H18 -1.19 -2.27 0.60; H19 0.04 -2.82 2.03; Ta(s) 0.96 -0.93 -0.82; Ta(s) -2.36 -0.81 -0.49; N(s) -0.58 0.17 0.05; Ta(s) 3.04 1.83 -0.49; Ta(s) -1.08 -3.42 -1.23"}}, "notes": ["Past the top further bonds part, to give Ta(CH3)2(NH2)Cl* + CH3* + Cl* + H*, so the path doesn't end at the equation's products, and any backward rate follows only from detailed balance."], "doubts": ["Some of these results are doubtful; see the notes after them."], "notes_on_the_results": {"doubts": ["Ta(CH3)3(NH2)Cl2* has a pose 0.47 eV lower in rev-vdW-DF2 that counts as broken, though its Ta–Cl distance is only 3.26 Å, so its energy depends on where a bond is taken to end."]}, "run_times": ["a search for a fragment's poses with the learned potential PET-MAD (115 atoms): 1,568 s on 16 vCPUs (AMD EPYC).", "a search for a step's saddles with the learned potential PET-MAD, 2 runs (115 atoms): 3,354 to 3,896 s each on 16 vCPUs (AMD EPYC, Intel Xeon).", "rev-vdW-DF2 search for a saddle and its ends in our DFT code, with the learned potential PET-MAD choosing the steps, 3 runs (115 atoms): 1,487 to 17,182 s each on 16 vCPUs (AMD EPYC, Intel Xeon).", "rev-vdW-DF2 relaxation of a slab in our DFT code (96 atoms): 72 s on 16 vCPUs (AMD EPYC).", "rev-vdW-DF2 single point on a slab in our DFT code, with a search for lower electronic states, 3 runs (96 to 115 atoms): 88 to 1,329 s each on 16 vCPUs (AMD EPYC, Intel Xeon).", "r²SCAN+rVV10 single point on a slab in our DFT code, with a search for lower electronic states, 2 runs (96 to 115 atoms): 280 to 403 s each on 16 vCPUs (AMD EPYC).", "optB88-vdW single point on a slab in our DFT code, with a search for lower electronic states, 2 runs (96 to 115 atoms): 121 to 127 s each on 16 vCPUs (AMD EPYC, Intel Xeon).", "RPBE single point on a slab in our DFT code, with a search for lower electronic states, 2 runs (96 to 115 atoms): 103 to 191 s each on 16 vCPUs (Intel Xeon).", "searches for saddles and their ends with a learned potential, and not DFT (115 atoms): 36 s on one shared H100.", "rev-vdW-DF2 force constants of an adsorbate by finite differences in our DFT code, 4 runs (115 atoms): 1,178 to 2,675 s each on 16 vCPUs (Intel Xeon)."]}